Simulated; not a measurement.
{"formula": "KPaO2S", "space_group": "P4mm", "property": "refractive index and optical absorption", "method": {"name": "r²SCAN by independent particles, moved to HSE06's gap, without excitons, local fields, phonons or spin–orbit coupling", "program": "dft", "known_error": "In our tests on 54 crystals with direct gaps over 1.2 eV, it missed the refractive index measured below the gap by 3% on average, while Abbe numbers were about a quarter too high, and absorption near the edge was often only half the measured."}, "notes": ["If p, d or f levels of Pa form a band edge, spin–orbit coupling mixes them, which can brighten a weak or forbidden transition, though not one that parity forbids. r²SCAN misplaces the f levels of Pa, so the transitions from or to them are unreliable.", "The onsets share the error of HSE06's gap. In our three tests on gaps that end in an empty f level, HSE06 without spin–orbit coupling lay 0 to 1.1 eV above the measured optical gap.", "The remaining notes are on the crystal's structure and ground state.", "Few compounds of Pa have been made, so a missing competing phase is likelier than usual.", "Where empty 5f levels set the gap, that in r²SCAN can be far narrower than a hybrid functional's, and we haven't tested it against measurement.", "With spin–orbit coupling a gap in r²SCAN is usually too narrow, so it needn't be nearer the real one than the gap without."], "caution": "Some of these results are doubtful; see the notes after them.", "values": {"refractive_index_at_long_wavelengths": 2.1, "electronic_permittivity": 4.42, "refractive_index_at_589_nm": 2.19, "refractive_index_at_589_nm_by_polarisation": {"across c": 2.07, "along c": 2.4}, "birefringence_at_long_wavelengths": 0.255, "birefringence_at_589_nm": 0.325, "abbe_number": 17, "onset_of_direct_absorption_at_1_per_μm_eV": 3.94, "onset_above_band_gap_eV": 0.29, "onset_of_direct_absorption_at_10_per_μm_eV": 4.02, "direct_absorption_at_589_nm_per_μm": 0, "efficiency_of_an_ideal_solar_cell_0.5_μm_thick_by_direct_absorption_percent": 0.1}, "structure": {"cell": {"a": 4.297, "c": 5.473}, "sites": [["K", "1a", 0, 0, 0], ["Pa", "1b", 0.5, 0.5, 0.4217], ["O", "2c", 0.5, 0, 0.3973], ["S", "1b", 0.5, 0.5, 0.9147]], "relaxed_in": "r²SCAN", "starting_structure": "a calculated one from the Alexandria database"}, "ground_state": {"method": "r²SCAN", "program": "dft", "energy_above_hull_meV_per_atom": 31, "magnetic_order": "none"}, "notes_on_the_results": {"notes": ["Every transition is moved up by 1.15 eV, which makes the least direct gap 3.86 eV, as in HSE06. The band gap in HSE06 is 3.65 eV, and without phonons nothing is absorbed between the two.", "The transition across r²SCAN's least direct gap, at Γ, is forbidden or nearly so: its Kane energy 2|p|²/m is under 0.01 eV. The first transition at that point whose mean Kane energy is 1 eV or more lies 1.41 eV higher.", "The polarisations' onsets lie close together: their spread, from where one reaches 1 per μm to where all do, is 0.03 eV.", "Up to 11 eV, the mean ε₂, smoothed by 0.1 eV, has peaks of 6.3 at 4.4 eV, 3.7 at 5.9 eV, 5.6 at 7.5 eV and 7.5 at 8.3 eV.", "Spin–orbit coupling, which is left out, narrows the least direct gap by 0.25 eV, and may move the onsets by as much."]}, "run_times": {"this_property": ["HSE06 single point with band energies (5 atoms, 108 k-points, bands at 4 k-points): 34 s on 16 vCPUs (Intel Xeon).", "r²SCAN single point with independent-particle optics (5 atoms, 150 k-points, 75-point k-mesh for the optics, 53 bands, k·p interpolation between the k-points): 22 s on 4 vCPUs (Intel Xeon).", "r²SCAN single point with independent-particle optics (5 atoms, 150 k-points, 1 k-point for the optics, 22 empty bands): 10 s on 4 vCPUs (Intel Xeon).", "Together these used 11 vCPU-minutes."]}}